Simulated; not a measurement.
{"series": "The residual resistivity of amorphous Mo–Si–C with about 10 at.% C", "what_changes": "the share of Si, in place of Mo", "about": "These values are gathered from the members' own records, and the series may have further members that aren't given here. A pair of members is compared in the methods that have both. The methods disagree on it if two put it in opposite orders, each by more than any stated margin, and it's otherwise too close to tell if one is within that margin. Signs are counted likewise. A percentage is null where the mean size is within the margin. Agreement between methods doesn't show that they're right.", "quantities": [{"quantity": "the residual resistivity, in µΩ·cm", "methods_and_checks": ["The Kubo–Greenwood formula on plane-wave DFT in VASP, with our own extrapolation from an added scattering rate η to none, in three glasses of about 140 atoms that a learned potential quenched, with their atoms at rest after relaxations by a learned potential and then PBEsol. The cells' scatter leaves a value unsure by several per cent or more, in all the methods alike, so close members' order is unsure. We haven't tested the size of the glass's cell, or the speed of its quench. This method missed its lab check on glasses. r²SCAN (or PBEsol, for one with moments) was off by a factor of 1.5 on average, where our limit for passing is 1.35, against the measured resistivities of 14 amorphous alloys of transition metals with Si, Al or N. It was too low for 12 of them, and sevenfold too low for the richest in Si. It also put two of Ti with Si in the wrong order, among three pairs that differ only in composition. All were of two elements, only one had N, and none had Cu, Ru, Rh, Ir, B, C, O or two transition metals."], "members": [{"member": "35.7 at.% Si", "r²SCAN": 185.0, "PBEsol": 178.0, "LDA": 177.0}, {"member": "54.3 at.% Si", "note": "In our lab check, glasses with 65% of Si or more came out too low, by up to sevenfold. Up to 4 of a cell's light atoms ended within 1.6 Å of another, and so are bonded to each other.", "r²SCAN": 300.0, "PBEsol": 278.0, "LDA": 276.0}], "agreement": {"margin": 10.0, "all methods": {"on_each_member's_sign": {"agree": 2, "disagree": 0}, "on_each_pair's_order": {"agree": 1, "disagree": 0}}, "PBEsol against r²SCAN": {"on_each_member's_sign": {"agree": 2, "disagree": 0}, "on_each_pair's_order": {"agree": 1, "disagree": 0}, "mean_difference": -14.5, "mean_absolute_difference_as_percent_of_the_mean_size": 6.0, "mean_absolute_difference_in_changes_between_members_as_percent_of_their_mean_size": 13.0}, "LDA against r²SCAN": {"on_each_member's_sign": {"agree": 2, "disagree": 0}, "on_each_pair's_order": {"agree": 1, "disagree": 0}, "mean_difference": -16.0, "mean_absolute_difference_as_percent_of_the_mean_size": 6.6, "mean_absolute_difference_in_changes_between_members_as_percent_of_their_mean_size": 13.9}}}]}